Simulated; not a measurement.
{"subject": "Segregation of P in place of Ir to the coincidence interface of IrAl(110) with Ta-terminated WC-type TaN(0001)", "series": ["Guests in place of Ir at the coincidence interface of IrAl(110) with Ta-terminated WC-type TaN(0001), in which the guest changes", "P in place of Ir at the interfaces of IrAl (CsCl type), in which the other material or the faces that meet changes"], "method": "Plane-wave PAW r²SCAN, at a cutoff of 570 eV, with no spin–orbit coupling, zero-point energy or entropy. The periodic cell has 220 sites and one guest for every 1.14 nm² of the interface, 9.9 Å from its images. Its size is fixed, and its second interface, whose atoms are held, is 13.0 Å away across the IrAl. The learned potential PET-MAD proposed forms at the interface from 80 starts. r²SCAN relaxed 7 of those forms, mostly the likeliest to be lowest. The perfect crystal, in a cell of 128 sites, was searched likewise. Throughout, the perfect crystal included, the guest replaces one Ir atom. It may prefer another sort of site, which isn't compared here. A guest beside a vacancy wasn't tried, and a large one may lie lower there. Nor was it tried on the sites of the TaN or inside that, where it may lie lower. Relaxations ran to 0.015 eV/Å, looser than the program's default, on 4 k-points with a Gaussian smearing of 0.25 eV. Each energy is a single point on 21 k-points, at a smearing of 0.15 eV, with a search for lower electronic states, extrapolated to no smearing. In those the program solves a few k-points and interpolates to the rest, which isn't its default, and the search's trials take a coarser mesh. The other cells' meshes are about as dense. The other methods are such single points on r²SCAN's lowest structures, scaled to their own volume of IrAl: PBEsol (480 eV, lengths × 0.9984) and RPBE (480 eV, lengths × 1.0128). Neighbours are an element's atoms up to 1.25 times as far as its nearest. A Bader charge is left out where the program warned that the basins are ill-defined. A segregation energy is a form's energy less that of the guest's lowest form in the perfect crystal, so a negative one means that the interface binds it. Whether the guest would dissolve or precipitate isn't tested.", "known_errors": "In our tests on 6 cases at interfaces, twice the area moved the lowest segregation energy by 0.04 eV on average (8% of the mean size, and at most 0.11 eV), and the change in the work of separation by 0.07 eV on average (8% of the mean size, and at most 0.18 eV). Harder searches on other potentials found a form over 0.05 eV lower, in the bulk or at the interface, in none of 20 random cases, and on the faces in 4 of 20. None of those tests had a compound wire or SiO2. Perfect IrAl is barely stable against vacancies, and in r²SCAN slightly unstable. ", "lab_check": "Too few measurements could be compared to pass or fail our segregation energies at interfaces. Against the only one, a loosely measured enthalpy at Al's interface with Al₂O₃, r²SCAN bound the guest too weakly, by 57% of the measured size.", "clean_interface": {"method": "r²SCAN", "surface_cells_of_wire_and_partner": [9, 16], "angle_between_their_shortest_lattice_vectors_deg": 5.9, "wire_strain_percent": 0, "partner_principal_strains_percent": [-0.4, -4.2], "wire_thickness_A": 13.0, "partner_thickness_A": 11.1, "wire_atoms_in_a_full_layer": 18, "wire_atoms_added_at_the_interface": 0, "wires_outer_layers": [{"atoms": 18, "spacing_from_the_partners_first_layer_A": 2.38}], "pairs_across_the_interface": {"Al-N": {"shortest_A": 3.87}, "Al-Ta": {"shortest_A": 2.74, "within_3.49_A": {"pairs_per_nm2": 24.5, "mean_A": 2.96}}, "Ir-N": {"shortest_A": 3.82}, "Ir-Ta": {"shortest_A": 2.73, "within_3.73_A": {"pairs_per_nm2": 27.2, "mean_A": 3.01}}}, "work_of_separation_J_m2": 4.76, "work_of_parting_one_layer_within_the_wire_J_m2": 3.9, "found_by": "learned potentials' searches over translations and the number of the wire's formula units, with the lowest forms relaxed in r²SCAN. The orientation and termination were chosen, and the interface was kept sharp."}, "in_the_perfect_crystal": [{"form": "in place of Ir", "r²SCAN": {"site_without_the_guest": {"neighbours": "8 Al at a mean 2.59 Å and 6 Ir at a mean 2.99 Å", "Voronoi_volume_A3": 13.4}, "guest_to_neighbours_A": {"Al": [2.6, 2.6, 2.6, 2.6, 2.6, 2.6, 2.6, 2.6], "Ir": [3.01, 3.01, 3.01, 3.01, 3.01, 3.01]}, "guest_Voronoi_volume_A3": 13.6, "largest_move_of_the_host_A": 0.02, "guest_Bader_charge_e": -1.3}}], "at_the_interface": [{"form": "in place of Ir, 0.6 Å from the plane", "such_places_per_nm2": 0.88, "r²SCAN": {"site_without_the_guest": {"neighbours": "6 Al at a mean 2.59 Å, 3 Ta at a mean 2.96 Å and 4 Ir at a mean 3.05 Å", "Voronoi_volume_A3": 14.6}, "guest_off_that_site_A": 0.85, "guest_to_neighbours_A": {"Al": [2.38, 2.49, 2.75, 2.87], "Ta": [2.46, 2.53, 2.55], "Ir": [2.5]}, "guest_Voronoi_volume_A3": 14.4, "largest_move_of_the_host_A": 0.13, "guest_Bader_charge_e": -1.73, "segregation_energy_eV": -2.16}}, {"form": "in place of Ir, 0.6 Å from the plane (the roomiest site)", "such_places_per_nm2": 0.88, "r²SCAN": {"site_without_the_guest": {"neighbours": "6 Al at a mean 2.62 Å, 3 Ta at a mean 2.92 Å and 4 Ir at a mean 3.06 Å", "Voronoi_volume_A3": 14.7}, "guest_off_that_site_A": 0.84, "guest_to_neighbours_A": {"Ta": [2.41, 2.52, 2.56], "Al": [2.41, 2.48, 2.74], "Ir": [2.47], "N": [3.29]}, "guest_Voronoi_volume_A3": 14.6, "largest_move_of_the_host_A": 0.11, "segregation_energy_eV": -2.09}}, {"form": "in place of Ir, 0.7 Å from the plane", "such_places_per_nm2": 0.88, "r²SCAN": {"site_without_the_guest": {"neighbours": "6 Al at a mean 2.57 Å, 3 Ta at a mean 2.95 Å and 4 Ir at a mean 3.01 Å", "Voronoi_volume_A3": 14.2}, "guest_off_that_site_A": 0.77, "guest_to_neighbours_A": {"Al": [2.37, 2.53, 2.75, 2.77], "Ta": [2.51, 2.52, 2.53], "Ir": [2.54]}, "guest_Voronoi_volume_A3": 14.3, "largest_move_of_the_host_A": 0.21, "segregation_energy_eV": -2.06}}, {"form": "in place of Ir, 0.6 Å from the plane", "such_places_per_nm2": 0.88, "r²SCAN": {"site_without_the_guest": {"neighbours": "6 Al at a mean 2.61 Å, 3 Ta at a mean 2.88 Å and 4 Ir at a mean 3.03 Å", "Voronoi_volume_A3": 14.6}, "guest_off_that_site_A": 0.73, "guest_to_neighbours_A": {"Al": [2.44, 2.49, 2.76, 2.97], "Ta": [2.45, 2.52, 2.52], "Ir": [2.5], "N": [3.3]}, "guest_Voronoi_volume_A3": 14.5, "largest_move_of_the_host_A": 0.15, "segregation_energy_eV": -1.98}}, {"form": "in place of Ir, 0.6 Å from the plane", "such_places_per_nm2": 0.88, "r²SCAN": {"site_without_the_guest": {"neighbours": "6 Al at a mean 2.61 Å, 3 Ta at a mean 2.88 Å and 4 Ir at a mean 3.01 Å", "Voronoi_volume_A3": 14.4}, "guest_off_that_site_A": 0.68, "guest_to_neighbours_A": {"Al": [2.41, 2.58, 2.79, 2.83], "Ta": [2.48, 2.51, 2.53], "Ir": [2.53], "N": [3.31]}, "guest_Voronoi_volume_A3": 14.4, "largest_move_of_the_host_A": 0.2, "segregation_energy_eV": -1.64}}, {"form": "in place of Ir, 0.7 Å from the plane", "such_places_per_nm2": 0.88, "r²SCAN": {"site_without_the_guest": {"neighbours": "6 Al at a mean 2.57 Å, 3 Ta at a mean 2.95 Å and 4 Ir at a mean 3.00 Å", "Voronoi_volume_A3": 14.2}, "guest_off_that_site_A": 0.71, "guest_to_neighbours_A": {"Al": [2.36, 2.58, 2.67, 2.79], "Ta": [2.49, 2.52, 2.59], "Ir": [2.6]}, "guest_Voronoi_volume_A3": 14.2, "largest_move_of_the_host_A": 0.31, "segregation_energy_eV": -1.64}}, {"form": "in place of Ir, 3.4 Å from the plane (the tightest site)", "such_places_per_nm2": 0.88, "r²SCAN": {"site_without_the_guest": {"neighbours": "8 Al at a mean 2.59 Å and 6 Ir at a mean 2.99 Å", "Voronoi_volume_A3": 13.4}, "guest_off_that_site_A": 0.39, "guest_to_neighbours_A": {"Al": [2.48, 2.52, 2.53, 2.55, 2.68, 2.71, 2.71, 2.84], "Ir": [2.73, 2.77, 2.79, 3.21, 3.28, 3.32]}, "guest_Voronoi_volume_A3": 13.6, "largest_move_of_the_host_A": 0.2, "guest_Bader_charge_e": -1.27, "segregation_energy_eV": 0.09}}], "lowest_form": {"segregation_energy_eV": {"r²SCAN": -2.16, "PBEsol": -1.94, "RPBE": -1.88}, "agreement": "The methods agree on the sign. In r²SCAN, PBEsol and RPBE the interface binds the guest. They span 0.28 eV, or 13% of the largest."}, "cohesion": {"method": "The cell is parted between its two materials by 13 Å of vacuum, with a dipole correction, and relaxed. The change in the work of separation is the guest's energy on the faces less that in its lowest form at the interface (Rice and Wang's measure), so a positive one strengthens it and a negative one embrittles it. This is ideal brittle parting, with no plasticity, and it matters only as far as the guest gathers there. r²SCAN relaxed 5 of the potential's forms on the faces. The two materials stay joined at the cell's second interface.", "lab_check": "This sort missed its lab check, of the sign of a guest's effect on adhesion. With the guest in the lowest form that counted on either face, r²SCAN (in some cases r²SCAN+rVV10) had the right sign in 12 of 13 cases where it lowers a measured adhesion, and in 6 of 11 where it raises one (3 of 11 before we found values on oxides' faces unsound, and stopped counting them). With the guest kept on the wire's face those were 9 of 13 and 9 of 11. Most of the measurements are loose, and a bare face can be far more reactive than a real one.", "doubts": ["Some of these results are doubtful; see the notes after them."], "with_the_guest_on_the_face_of_the_wire": {"form": "1.3 Å beyond the outermost plane of the face of IrAl, with one Ir site left empty 2.0 Å away", "r²SCAN": {"site_without_the_guest": {"neighbours": "6 Al at a mean 2.56 Å and 4 Ir at a mean 2.98 Å"}, "guest_off_that_site_A": 2.03, "guest_to_neighbours_A": {"Ir": [2.25], "Al": [2.52, 2.53]}, "largest_move_of_the_host_A": 0.2, "guest_Bader_charge_e": -0.81, "change_in_work_function_eV": 0.02, "segregation_energy_eV": -2.63}, "change_in_work_of_separation_eV_per_guest": {"r²SCAN": -0.48, "PBEsol": -0.17, "RPBE": -0.33}, "at_this_coverage": {"r²SCAN": {"J_m2": -0.07, "percent_of_the_clean_work": -1.4}}, "agreement": "The methods agree on the sign. In r²SCAN, PBEsol and RPBE it lowers the work of this parting, which isn't the easiest. They span 0.31 eV, or 65% of the largest."}, "with_the_guest_on_the_face_of_the_other_material": {"form": "1.8 Å beyond the outermost plane of the face of TaN, with one Ir site left empty on the other face", "r²SCAN": {"site_without_the_guest": {"neighbours": "6 Al at a mean 2.56 Å and 4 Ir at a mean 2.98 Å"}, "guest_to_neighbours_A": {"Ta": [2.47, 2.5, 2.51], "N": [3.28]}, "largest_move_of_the_host_A": 0.17, "guest_Bader_charge_e": -1.06, "change_in_work_function_eV": 0.09, "segregation_energy_eV": -4.44}, "change_in_work_of_separation_eV_per_guest": {"r²SCAN": -2.28, "PBEsol": -1.85, "RPBE": -2.07}, "at_this_coverage": {"r²SCAN": {"J_m2": -0.32, "percent_of_the_clean_work": -6.7}}, "agreement": "The methods agree on the sign. In r²SCAN, PBEsol and RPBE it lowers the work of separation of the interface. They span 0.43 eV, or 19% of the largest."}, "notes_on_the_results": {"doubts": ["In r²SCAN, on the faces, the cell without the guest is magnetic, which may be an artefact.", "The clean IrAl parts more easily within itself, so this isn't where the joint would break, and its own atoms may also gain by staying on the other face."]}}, "structure": {"about": "The lowest form at the interface, relaxed in r²SCAN, in Å, from the guest outwards. The interface is normal to z.", "cell": [[8.981, 4.234, 0.0], [-8.981, 8.467, 0.0], [-0.547, 1.34, 24.128]], "atoms": "P 0.00 0.00 0.00; Al 0.94 -2.10 -0.61; Ta -0.32 -1.58 1.86; Al 0.86 2.26 -0.59; Ir 2.42 0.04 -0.62; Ta -1.32 1.10 1.86; Ta 1.46 0.88 1.90; Al 0.79 0.10 -2.63; Al -2.03 -1.94 -0.59; Al -2.19 2.19 -0.56; Al -2.11 0.11 -2.55; Ir -0.66 -2.03 -2.76; Ir -0.66 2.23 -2.71; Ta 2.53 -1.80 1.81; N 1.24 -0.80 3.30; N -1.56 -0.54 3.32; Ir -3.74 0.08 -0.47; Ta -3.08 -1.27 1.85; N 0.15 1.87 3.33; Ta 0.39 3.55 1.83; Ir 2.35 -2.02 -2.75; Ir -0.61 -4.09 -0.58; Ir 2.34 2.21 -2.70; Al 3.91 -1.99 -0.57; Ir -0.73 4.36 -0.52; Al 3.86 2.17 -0.56; Ta 4.18 0.55 1.81; N -0.44 -3.22 3.28; Ta 0.88 -4.21 1.80; Ta -4.08 1.43 1.87; Al 3.86 0.10 -2.70; N 2.95 1.61 3.32; N -2.63 2.13 3.33; Ir 2.36 -4.11 -0.55; Ta -1.99 -3.97 1.78; Ta -2.41 3.78 1.81; Ir -0.66 0.09 -4.79; Ta 3.15 3.28 1.85; Ir -3.64 -2.01 -2.70; Ta -0.23 -1.51 4.75; Al 0.85 -4.13 -2.72; Ir -3.67 2.21 -2.68; Ta 1.45 0.88 4.76; Ta -1.35 1.15 4.76; Al 0.82 4.34 -2.65; Al 0.85 -2.02 -4.83; N 2.38 -3.46 3.27; N 4.05 -1.07 3.30; Al 0.84 2.22 -4.79; Ir 2.34 0.10 -4.81; Al -2.13 -4.13 -2.72; Ir 5.43 0.12 -0.59; N -4.34 -0.24 3.32; N -3.25 -2.93 3.28; Al -2.16 4.33 -2.67; Al -2.15 -2.02 -4.82; N -0.96 4.51 3.30; Ta 2.57 -1.78 4.73; Al -5.20 2.24 -0.54; Al -2.15 2.21 -4.78; N 1.85 4.26 3.32; Ir -3.67 4.38 -0.54; Ta -3.04 -1.24 4.75; Al -5.17 0.09 -2.61; Ta 0.34 3.53 4.76; Ir -3.65 0.10 -4.77; Ta 5.37 -2.05 1.82; Ta 3.74 -4.44 1.81; Al 3.84 -4.13 -2.68; Ir 5.35 -2.01 -2.76; Ta 0.89 -4.15 4.74; N 1.27 -0.79 6.19; Ta 4.26 0.61 4.74; N -1.54 -0.52 6.20; Ta -1.92 -3.89 4.73; Ir -0.65 -4.15 -4.87; Ta -4.15 1.41 4.77; N 0.15 1.86 6.21; Al 3.84 -2.02 -4.84; Al 3.84 2.21 -4.79; Ir -0.66 4.35 -4.82; Ta -2.47 3.79 4.75; Ta 3.14 3.27 4.76; Ir -6.75 0.14 -0.49; Ir 2.34 -4.14 -4.83; N -5.44 2.40 3.33; N -3.77 4.76 3.28; Al 0.84 0.09 -6.91; N -0.42 -3.18 6.19; N 2.96 1.59 6.20; N -2.66 2.12 6.22; Al 6.83 -1.99 -0.56; Ir 5.34 0.10 -4.84; Al -2.15 0.09 -6.89; Ir -0.66 -2.02 -6.94; Ir -0.65 2.21 -6.89; Ta -6.88 1.71 1.86; Al -5.15 2.21 -4.79; Ta 5.38 -2.04 4.73; N 2.39 -3.44 6.20; N 4.07 -1.06 6.19; Ir -6.65 2.23 -2.70; N -3.22 -2.91 6.19; N -4.34 -0.26 6.21; Ir 2.33 -2.03 -6.95; Ir 2.34 2.21 -6.90; N -0.98 4.50 6.21; N 6.87 -1.33 3.30; N 1.83 4.24 6.22; Ta -0.22 -1.49 7.65; Ta -0.79 6.17 4.74; Ta 1.47 0.89 7.65; Ta -1.35 1.15 7.67; Al 3.82 0.09 -6.94; Al 0.84 -6.25 -4.82; Ir -3.65 -2.03 -6.92; Ir -3.64 2.21 -6.89; Al 0.84 -4.14 -6.96; Ta -5.28 4.05 4.74; Ir -6.64 0.10 -4.79; Al 0.85 4.33 -6.90; Ta 2.58 -1.76 7.65; Ir 5.33 -4.14 -4.82; Ta -3.02 -1.23 7.66; Al -2.16 -4.15 -6.96; Al -2.15 4.33 -6.93; Ta 0.33 3.53 7.67; Al -8.20 2.25 -0.55; Al -5.13 0.09 -6.88; Ta -6.96 1.68 4.76; Al 6.83 -2.02 -4.84; N -5.47 2.39 6.22; N -3.79 4.76 6.21; Ta 8.23 -2.28 1.84; Ta 0.89 -4.15 7.65; Ta 4.27 0.62 7.64; Ta -1.91 -3.88 7.64; Ta -4.16 1.41 7.68; Ta 3.15 3.27 7.67; Ta -2.48 3.79 7.67; Al 3.83 -4.14 -6.94; Ir 8.32 -2.00 -2.73; Ir 5.32 -2.02 -6.96; Ir -0.66 0.10 -9.00; N 1.29 -0.76 9.09; N -1.51 -0.51 9.11; N 0.16 1.87 9.09; N -8.26 2.65 3.32; Ir 2.32 0.10 -9.03; Al 0.86 2.21 -9.03; N 6.88 -1.33 6.20; Al 0.81 -2.03 -9.10; Al -2.13 2.21 -9.02; Al -2.17 -2.02 -9.07; Ta 5.38 -2.03 7.65; N -0.40 -3.15 9.08; Ir -3.64 0.10 -8.97; N 2.99 1.61 9.08; N -2.67 2.12 9.11; Ir -6.64 2.21 -6.91; Ta -0.80 6.17 7.66; Ir -0.68 -4.14 -9.06; Ir -0.63 4.31 -9.00; N 4.08 -1.03 9.08; N 2.38 -3.43 9.10; N -3.19 -2.89 9.07; Al 3.84 2.21 -9.05; Al 3.81 -2.04 -9.12; N -4.33 -0.26 9.12; Ta -5.29 4.05 7.67; Ir 2.33 -4.15 -9.04; N 1.82 4.22 9.13; N -1.00 4.48 9.14; Ir 5.31 0.09 -9.06; Ta -6.97 1.67 7.67; Al -5.13 2.21 -9.03; Ta -0.17 -1.48 10.56; N -8.28 2.65 6.21; Ta 1.54 0.91 10.54; Ta -1.31 1.17 10.57; N -5.50 2.38 9.11; N -3.81 4.76 9.13; Ta 2.60 -1.75 10.56; Ir 8.32 -2.02 -6.96; Al 0.85 -6.26 -9.07; Ta -2.97 -1.23 10.58; Ir -6.62 0.08 -8.97; Ta 0.32 3.47 10.61; Al 0.79 0.11 -11.18; Ir 5.34 -4.15 -9.02; Al -2.16 0.12 -11.17; Ta -1.86 -3.88 10.54; Ir -0.60 2.23 -11.16; Ta 4.35 0.65 10.52; Ta 0.87 -4.19 10.57; Ir -0.73 -1.98 -11.21; Ta -4.17 1.41 10.58; N 6.87 -1.32 9.09; Ta 3.18 3.24 10.60; Ta -2.55 3.72 10.62; Al 6.81 -2.03 -9.12; Ir 2.23 -2.01 -11.24; Ir 2.34 2.26 -11.17; Al 3.76 0.11 -11.20; Ir -3.57 2.21 -11.12; Ir -3.69 -1.97 -11.18; Al 0.81 -4.17 -11.19; Al 0.93 4.34 -11.14; Ta 5.35 -2.03 10.56; Al -2.08 4.29 -11.13; Al -2.22 -4.14 -11.20; Ta -0.85 6.13 10.57; Al -5.10 0.12 -11.16; Al 3.86 -4.19 -11.16; Ta -5.37 3.98 10.60; Ir 5.25 -2.06 -11.25; N -8.31 2.63 9.10; Ta -7.02 1.64 10.58; Ir -6.58 2.18 -11.11; Ir 8.34 -2.08 -11.17"}, "run_times": ["relaxations with the learned potential PET-MAD, which propose the guest's sites, 3 runs (128 to 220 atoms): 65 to 377 s each on 16 vCPUs (AMD EPYC, Intel Xeon).", "r²SCAN relaxation, 2 runs (128 atoms): 139 to 311 s each on 8 vCPUs (AMD EPYC).", "r²SCAN single point, with a search for lower electronic states, in the DFT code, 3 runs (128 to 220 atoms): 34 to 899 s each on one H200.", "PBEsol stresses of the perfect crystal, for its lattice, in the DFT code (2 atoms): 8 s on 16 vCPUs (AMD EPYC).", "PBEsol single point, with a search for lower electronic states, in the DFT code, 2 runs (128 atoms): 142 to 163 s each on 16 vCPUs (AMD EPYC, Intel Xeon).", "RPBE stresses of the perfect crystal, for its lattice, in the DFT code (2 atoms): 8 s on 16 vCPUs (AMD EPYC).", "RPBE single point, with a search for lower electronic states, in the DFT code, 2 runs (128 atoms): 98 to 145 s each on 16 vCPUs (Intel Xeon).", "r²SCAN relaxation, 2 runs (220 atoms): 25 s each on one H200.", "r²SCAN relaxation, 8 runs (220 atoms): 378 to 1,044 s each on 16 vCPUs (AMD EPYC, Intel Xeon, Intel Xeon 6975P-C).", "r²SCAN single point, with a search for lower electronic states, in the DFT code, 5 runs (220 atoms): 1,011 to 3,464 s each on 32 vCPUs (AMD EPYC, Intel Xeon).", "r²SCAN single point, with a search for lower electronic states, in the DFT code, 5 runs (220 atoms): 71 to 637 s each on one H100.", "PBEsol single point, with a search for lower electronic states, in the DFT code, 3 runs (220 atoms): 44 to 76 s each on one H100.", "PBEsol single point, with a search for lower electronic states, in the DFT code, 2 runs (220 atoms): 41 to 67 s each on one H200.", "RPBE single point, with a search for lower electronic states, in the DFT code, 3 runs (220 atoms): 43 to 88 s each on one H100.", "RPBE single point, with a search for lower electronic states, in the DFT code, 2 runs (220 atoms): 46 to 72 s each on one H200.", "r²SCAN relaxation, in which at least one calculation stopped for want of memory, 4 runs: 1,107 to 1,621 s each on 16 vCPUs (AMD EPYC 9755, Intel Xeon 6975P-C).", "r²SCAN relaxation, 6 runs (220 atoms): 28 to 56 s each on one H100."]}